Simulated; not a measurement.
{"film": "amorphous In–Sb oxide (In:Sb = 5:1)", "defect": "an oxygen vacancy", "series": "Oxygen vacancies in amorphous In–Sb oxide (In:Sb = 5:1), from site to site", "method": "Plane-wave PAW DFT in our DFT code, at the one k-point (¼, ¼, ¼) and at the film's own fixed lattice. r²SCAN found the structures, with the middle of a smooth cutoff at 330 eV in the searches and then at 540 eV. HSE06, DD-PBE0 and HISS are single points at those structures, at 510 eV. DD-PBE0 has 1/ε∞ = 0.25 of exact exchange, by the film's calculated ε∞, and HISS is a double range-separated hybrid. An even number of electrons was relaxed without spin, and then tested for a lower magnetic state in r²SCAN, but in the hybrids only at saddles with a narrow gap. \"HSE06, relaxed\" is no single point, but has each structure converged again in HSE06. At each charge DFT relaxed starting structures about the site, and for a full shell that stayed there a learned potential proposed more. The lowest form at the site was taken, which needn't be the lowest in the cell. Where hops were searched, it then settled, step by step, into any lower minimum that it reaches with its electrons kept, either over less than 0.2 eV or, if that minimum is no hop away, by a way no higher than its lowest hop. Values are for the settled form unless they say otherwise. A vacancy lies at that O site of the perfect film which is left over when all O are matched to those by the least movement, so it can move while trapped electrons stay on some of the same metals. An ionised one often settles at another site, and its main level then includes that move. Annealing, which wasn't done, would let an ionised one find lower sites and the glass close up further about it, and so raise its levels. Where no other start held two electrons, some moved metals or an O by 1 to 3 Å to make room for them, and how fast such a form arises is unknown. A formation energy has the Fermi level at the conduction edge, counts O from ½O₂ and H from ½H₂ at rest, and has Kumagai and Oba's correction for a charge's images. A level (q/q′) is the Fermi level at which those charges tie. Levels are counted from the same method's conduction edge in the perfect cell, with its atoms at rest, so a negative one is in the gap and a positive one in the band. That edge is at Γ, from a 2×2×2 mesh. Electrons that spread over more than a quarter of the atoms are the band's, and give no value. Atoms' shares and charges, lengths and harmonic wavenumbers are r²SCAN's. A free energy adds the ideal gas and three modes for each atom that comes or goes, and no other change in the film's vibrations or edges. To see whether the glass itself had relaxed, each full shell's form was undone, with any missing O put back in the best of up to 25 holes. A form one hop away wasn't, and may include such a gain. It's the end of one of the lowest few hops, and others may end lower. A metal counts as bonded to O and to H within 2.65 and 2.45 Å for In and 2.55 and 2.25 Å for Sb. A bond to O is broken or made if it passes that by 0.15 Å on both sides. Coordinates are in Å from the O, the vacant site, the H or the middle of two H.", "film's_making": "The film is modelled by 6 cubic and periodic cells of 160 atoms, with no surface and no hydrogen of their own. They're fully oxidised (In at +3, Sb at +5), so no cation dopes them, and they have no carriers. A learned potential cooled each from a melt, at 30 K/ps from 1,900 to 700 K, at no pressure. Its cations began mixed at random, and cells so small can't show whether they would separate. 4 more of this film's cells were dropped for an O–O bond. r²SCAN relaxed the cells to zero pressure, though a cube keeps a shear stress, mostly of 1 to 2 GPa, and aged them: it put a vacancy (neutral, and +2) or a proton at each O, or a hydride beside each metal atom, relaxed, undid that and relaxed again, and kept forms that were over 0.04 eV lower with no O–O or metal–metal bond. A wider search can still find lower ones. A sputtered or ALD film isn't made so, and its structure may differ.", "known_errors": "A random sample of defects was repeated, across some tens of amorphous oxides of In or Sn with various other cations. At the same structures, 34 r²SCAN levels differed in VASP by 0.03 eV, and 70 formation energies by 0.05 (root mean squares; 2 and 4% of the gap). From each method's conduction edge, 136 levels lay on average 0.53 eV higher in r²SCAN than in the RPA with G₀W₀'s edge, and 0.38 higher in HSE06 (20 and 14% of G₀W₀'s gap). DD-PBE0's and HISS's differed from the RPA's by 2 and 4% of it (root mean squares), though their gaps are 19 and 23% wider. None of those was a one-electron level, or that of a hydroxyl's own search. The following tests are of the same methods in amorphous In–Ga–Zn oxides, and not in this film. At 34 sites r²SCAN's search was repeated with twice the effort and another seed. Of their 60 forms, 49 kept their energy within 0.05 eV. Seven came out lower, by up to 0.4 eV (about 30% of r²SCAN's gap), and four higher, by up to 0.75. Forms in five compositions were relaxed again in cells eight times as large, in r²SCAN at the lower cutoff and with no new search. Some bare vacancies then gave their electrons to the band, and fell by 0.4 to 1.5 eV (30% of r²SCAN's gap or more), so the small cell can hold forms that a film wouldn't. They were all three neutral ones whose filled level lay within 0.3 eV of the conduction edge, three of 13 from there to 0.7, and seven of nine at +1 within 0.6, but none of 13 deeper forms. With electrons kept at the defect, 39 levels moved by 0.05 eV (root mean square; 4% of that gap), and 81 formation energies by 0.06, but 20 others, in which more than five atoms move over 0.5 Å, by 0.18 (15%). Where the ionised vacancy barely stays at its site, how far it settles depends on the search. ", "lab_check": "Nothing that this method gives for defects in this film has been checked against measurements. Against six measured amorphous oxides with Sn or Mg, HSE06's gaps were on average 31% too narrow, and HISS's and DD-PBE0's 12 and 15% off (root mean squares). What follows is of the same method in oxides of In, Ga and Zn alone. We found no measured thermodynamic level or formation energy of this defect in an amorphous film, so those and their trends with composition are unchecked. In crystalline ZnO, each method makes the vacancy deep, with no stable +1 charge, as is observed. Its filled level's depth there was 32% (1.0 eV) less than its absorption peak's energy in HSE06, which misses our bar of 0.8 eV, and 9 to 11% less in DD-PBE0 and HISS. With no bar set, 53 neutral vacancies' filled levels in amorphous InGaZnO₄ were compared with the mean optical depths of states in two sorts of transistor, which were put down to vacancies only by comparison with DFT. On average HSE06's were 17 and 31% too shallow, DD-PBE0's 36 and 13% too deep, and HISS's within 15%. HSE06's gap of amorphous InGaZnO₄ is 21% under measured ones, and DD-PBE0's and HISS's are 8 to 9% over.", "cell": {"atoms": "In50 Sb10 O100", "side_Å": 12.94, "film's_density_g/cm³": 6.74}, "site": "cell 6, site 68 (In4), an O that was chosen at random, apart from its cell's others", "that_O_in_the_perfect_film": {"its_metals_(and_how_many_O_each_has)": "In at 2.14 Å (5 O), In at 2.15 Å (5 O), In at 2.19 Å (5 O), In at 2.25 Å (6 O)", "Bader_charge_e": -1.28, "electron's_potential_energy_over_the_mean_at_O_eV": -0.12, "atoms_within_3.5_Å_xyz": "O 0.00 0.00 0.00; In 1.98 -0.09 -0.82; In -1.84 1.11 -0.07; In 0.81 0.34 2.01; In -0.97 -1.95 -0.59; O -2.68 -0.75 -0.20; O 1.09 -1.95 -1.69; O -0.83 -0.57 2.71; O 2.67 -0.20 1.23; O 2.05 1.98 -0.97; O 0.36 2.45 1.84; O -0.89 2.82 -1.09; O -1.37 -1.33 -2.64; O -1.24 -3.02 1.24"}, "cell's_gap_eV": {"r²SCAN": 0.94, "HSE06": 1.86, "DD-PBE0": 2.54, "HISS": 2.7, "HSE06, relaxed": 1.96}, "calculated_static_permittivity_in_the_correction": 16.4, "charges": [{"charge": "+2", "starting_structures": "26, of which 3 went to another place or bonding", "has_settled_at_another_O_site": {"its_metals_(and_how_many_O_each_has)": "Sb at 2.03 Å (6 O), In at 2.12 Å (5 O), In at 2.14 Å (5 O), In at 2.39 Å (6 O)", "Bader_charge_e": -1.29, "electron's_potential_energy_over_the_mean_at_O_eV": -0.48}, "from_the_chosen_site_Å": 5.18, "film's_change": {"furthest_move": "O by 2.82 Å", "move_over_0.5_Å": "3 O", "bonds_broken": "4 In–O and 1 Sb–O", "bonds_made": "6 In–O"}, "atoms_within_3.5_Å_xyz": "O -0.26 -1.23 1.50; Sb -1.74 -0.06 1.19; O -1.69 1.46 -0.07; In 0.47 2.04 -0.80; O 0.03 0.53 -2.26; In 1.90 -0.70 1.30; O -2.16 -1.16 -0.42; O 2.24 -0.89 -0.76; In -0.61 -1.51 -1.99; O -1.21 1.44 2.39; O 2.40 1.87 -0.17; O 1.84 1.04 2.35", "formation_energy_eV": {"r²SCAN": 2.64, "HSE06": 2.83, "DD-PBE0": 3.46, "HISS": 4.04, "HSE06, relaxed": 2.9}, "of_which_the_images'_correction_in_r²SCAN_eV": 0.32, "a_lower_form_one_hop_away": {"hop": "the vacancy moves", "barrier_in_r²SCAN_eV": 0.55, "formation_energy_eV": {"r²SCAN": 2.32, "HSE06": 2.52, "DD-PBE0": 3.15, "HISS": 3.73, "HSE06, relaxed": 2.64}}, "formation_energy_at_the_chosen_site,_before_it_settles_eV": {"r²SCAN": 2.74, "HSE06": 2.9, "DD-PBE0": 3.53, "HISS": 4.02, "HSE06, relaxed": 3.01}, "to_add_for_a_free_energy_eV": {"for its O, against 0.2 bar of O₂": {"100 °C": -0.39}}}, {"charge": "+1", "starting_structures": "1, of which 1 gave electrons to the conduction band", "no_form": "r²SCAN found none here, and the hybrids weren't tried."}, {"charge": "0", "starting_structures": "58, of which 50 gave electrons to the conduction band and 8 went to another place or bonding", "no_form": "r²SCAN found none here, and the hybrids weren't tried."}], "level_(+2/0)_from_the_conduction_edge_eV": "None was found: in r²SCAN no starting structure held further electrons at the defect while that stayed at its site, so there it's a shallow donor.", "note_on_the_runs": "A run of rough relaxations has up to four, with the time of all and the steps of the longest.", "run_times": ["rough r²SCAN relaxations of a search, in our DFT code, 33 runs (159 to 160 atoms): 80 to 1,690 s each on 4 vCPUs (AMD EPYC, Intel Xeon).", "relaxations with a learned potential, and not DFT (159 atoms): 6 s on one shared H100.", "r²SCAN relaxation and single point, in our DFT code, 3 runs (159 to 160 atoms): 158 to 254 s each on 8 vCPUs (AMD EPYC, Intel Xeon).", "single points in HSE06, DD-PBE0, HISS, with the search for lower states, in our DFT code, 3 runs (159 to 160 atoms): 656 to 1,272 s each on 16 vCPUs (AMD EPYC, Intel Xeon).", "HSE06 relaxation and single point, in our DFT code, 3 runs (159 to 160 atoms): 422 to 786 s each on 16 vCPUs (AMD EPYC, Intel Xeon).", "the molecule O₂ in each method, in our DFT code (2 atoms): 82 s on one H200.", "r²SCAN force constants by finite differences, in our DFT code (160 atoms): 201 s on 8 vCPUs (AMD EPYC).", "single points in r²SCAN, HSE06, DD-PBE0, HISS, with the search for lower states, in our DFT code (160 atoms): 2,874 s on 32 vCPUs (AMD EPYC).", "single points in HSE06, with the search for lower states, in our DFT code (160 atoms): 43 s on one H100."]}